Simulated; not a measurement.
{"formula": "Sc2Zr3Ni4", "space_group": "P2_1/c", "property": "orbital make-up of the electronic states", "method": {"name": "r²SCAN, with Löwdin's projections of the states", "program": "our DFT code", "known_error": "In our tests on 61 crystals, our DFT code and VASP agreed within 0.05 eV on a centre and 1 point on a share nine times in ten, but another choice of orbitals often changes a share by 10 to 60% of itself, and typically moves a centre by 0.1 eV, or by 0.3 for an early metal's d and 0.7 for a metal's p."}, "notes": ["Our DFT code projects the states on free atoms' orbitals, made orthogonal by Löwdin's method, and our own script averages over energy, so counts and shares are approximate.", "A shell's centre is the mean energy of the middle 80% of its filled states, over all its element's atoms, and its marks are the means around their 10% and 90% points. Its count includes its share of the bonds, so a formally empty shell has one too.", "Energies are from the Fermi level, and states are counted down to −12 eV, or −17 for Sc 3d and Zr 4d. A shell may have gaps between its marks, so its centre is a mean and needn't be a level. Weight in a distant band can pull a mark far out, and the centre too.", "Densities of states are of both spins, and are converged to about 5%, except beside narrow peaks and in dips. Those at the Fermi level are averaged over about 0.1 eV, so beside a steep edge they take in its tail.", "The rest of the states lies in shells that aren't named, such as most elements' outer s, or in no orbital, as between the atoms. Most metals' empty p shells aren't projected on, so their neighbours' counts and shares take in part of that weight.", "The d shell of Sc is wide enough to take in part of the neighbours' states, so its weight in the filled states and at the Fermi level can be too high."], "values": {"filled_shells": {"Sc 3d": {"electrons_per_atom": 1.8, "centre_eV": -1.77, "lower_mark_eV": -3.6, "upper_mark_eV": -0.2}, "Zr 4d": {"electrons_per_atom": 3.2, "centre_eV": -2.16, "lower_mark_eV": -3.8, "upper_mark_eV": -0.3}, "Ni 3d": {"electrons_per_atom": 8.8, "centre_eV": -2.31, "lower_mark_eV": -3.2, "upper_mark_eV": -1.4}}, "states_at_the_fermi_level_per_eV_per_atom": 0.81, "mean_states_per_eV_per_atom_in_ranges_from_the_fermi_level": {"−1.5 to 0 eV": 0.79, "−0.3 to 0 eV": 0.88, "0 to 0.3 eV": 0.81, "0 to 1.5 eV": 1.04}, "shares_at_the_fermi_level_percent": {"Zr 4d": 39, "Sc 3d": 21, "Ni 3d": 20, "the rest": 20}, "states_at_the_fermi_level_per_eV_per_atom_of_its_element": {"Sc 3d": 0.76, "Zr 4d": 0.94, "Ni 3d": 0.37}}, "structure": {"cell": {"a": 7.834, "b": 6.544, "c": 6.506, "beta": 109.29}, "sites": [["Sc", "4e", 0.3099, 0.1836, 0.433], ["Zr", "2a", 0, 0, 0], ["Zr", "4e", 0.2705, 0.6734, 0.2786], ["Ni", "4e", 0.0015, 0.126, 0.6257], ["Ni", "4e", 0.4338, 0.5322, 0.6605]], "relaxed_in": "r²SCAN", "starting_structure": "a calculated one from the Alexandria database"}, "ground_state": {"method": "r²SCAN", "program": "our DFT code", "energy_above_hull_meV_per_atom": 80, "magnetic_order": "none"}, "notes_on_the_results": {"notes": ["Within 1.5 eV of the Fermi level the density of states, per eV and atom and averaged over about 0.1 eV, is highest (1.46) at +1.00 eV. Within 1.5 eV of the Fermi level it is lowest (0.52) at −1.05 eV."]}, "run_times": {"this_property": ["Our DFT code, r²SCAN single point with density of states (18 atoms, 180 k-points, 990-point k-mesh for the density of states): 2.8 min on 16 vCPUs (Intel Xeon)."]}}